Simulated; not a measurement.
{"title": "La dissolved in Ta₂C", "series": ["Guests in Ta₂C, on the Ta site", "La in conducting carbides, on a metal's site"], "method": "Plane-wave PAW DFT in our DFT code, in a neutral periodic cell of the ideal crystal, of fixed size, at 0 K, with no zero-point energy or spin–orbit coupling. The learned potentials PET-MAD-S 1.6 and PET-OMat-S 1.0 proposed starting structures, and give none of the values. r²SCAN relaxed them with quicker settings: a 2×2×2 k-mesh, a smearing of 0.2 eV, coarser grids, larger cores for a host's late metals, and plane waves that fade out around 390 eV. r²SCAN's energies are single points at those structures, on a 6×6×6 mesh (interpolated from a coarser one) with that cutoff at 390 eV and a search for lower electronic and magnetic states, and are extrapolated from a smearing of 0.1 eV to none. PBEsol, RPBE and optB86b-vdW gave single points on the coarse mesh, with spin only where r²SCAN has moments and with those structures stretched to each one's own lattice, and take r²SCAN's correction for the mesh. Tantalum has 13 valence electrons.", "definitions": "A solution energy is that of putting one guest atom in the crystal, and is positive where that costs energy. The guest comes from double hexagonal close-packed La. A removed host atom goes to a reservoir at either of two limits. Each is where the host meets that pure element (body-centred cubic Ta; diamond) or, if that comes first, where the other element's vacancies cost nothing. Each method has its own limits, which are named as in r²SCAN. These are outer bounds, which ignore antisites, the host's other compounds and any that the guest would form. A relaxation volume is by how much the defect would swell the crystal at a fixed shape (which the bulk modulus also assumes), from the cell's pressure. The strain energy is roughly what that swelling would take off the solution energy, and hasn't been taken off. A route's highest saddle includes the making of any vacancy, and so is its activation energy in equilibrium, along its easiest direction. Routes and sites that aren't listed aren't compared, and may be lower.", "known_errors": "These solution energies haven't been checked against measurements. In compounds, activation energies were on average 51% off the measured ones, and 9 of 10 were too high. That misses our mark for the values. In tests, a final mesh 1.6 times as dense moved 9 solution energies by 0.03 eV on average (0.9% of their size, and 0.06 eV at most). Cells of twice the size moved 15 solution energies by 0.05 eV on average (1.4% of their size, and 0.19 eV at most). VASP in our DFT code's place moved 9 solution energies by 0.01 eV on average (0.3% of their size, and 0.03 eV at most).", "doubts": ["Some of these results are doubtful; see the notes after them."], "host": {"name": "Ta₂C", "structure": "anti-CdI₂ type", "space_group": "P-3m1 (164)", "r²SCAN lattice constants, Å": [3.11, 3.11, 4.942], "r²SCAN bulk modulus, GPa": 270, "supercell": "108 sites, at least 11.85 Å from their images", "formation energy, eV per atom": {"r²SCAN": -0.73, "PBEsol": -0.67, "RPBE": -0.66, "optB86b-vdW": -0.66}, "r²SCAN mean Bader charges, e": {"Ta": 1.0, "C": -2.01}, "r²SCAN chemical potentials, in eV from the pure elements'": {"Ta-rich": {"Ta": 0.0, "C": -2.19}, "C-rich": {"Ta": -1.1, "C": 0.0}}}, "sites": {"on the Ta site": {"solution energy, eV": {"against pure Ta": {"r²SCAN": 4.81, "PBEsol": 4.43, "RPBE": 4.54, "optB86b-vdW": 4.38}, "Ta-rich": {"r²SCAN": 4.81, "PBEsol": 4.43, "RPBE": 4.54, "optB86b-vdW": 4.38}, "C-rich": {"r²SCAN": 3.71, "PBEsol": 3.43, "RPBE": 3.55, "optB86b-vdW": 3.38}}, "agreement": "r²SCAN, PBEsol, RPBE and optB86b-vdW put its value against pure Ta from 4.38 to 4.81 eV, a spread of 9% of r²SCAN's value.", "in r²SCAN": {"guest's nearest atoms' distances, Å": {"C": [2.45, 2.45, 2.45], "Ta": [2.9, 2.91, 2.91, 3.18, 3.19, 3.19, 3.19, 3.19, 3.19]}, "guest's Bader charge, e": 0.95, "guest's Bader volume, Å³": 17.9, "guest's moment, μB": 0.0, "relaxation volume, Å³": 10.6, "those distances in the perfect crystal, Å": {"C": [2.19, 2.19, 2.19]}, "guest's distance from the site, Å": 0.31, "largest move of a host atom, Å": 0.12, "strain energy of the fixed cell, eV": 0.06, "atoms around the guest (x y z from it, Å)": "C 0.00 1.87 1.59; C 1.62 -0.94 1.59; C -1.62 -0.94 1.59; Ta 0.00 -1.89 -2.20; Ta 1.64 0.95 -2.20; Ta -1.64 0.95 -2.20; Ta 3.17 0.00 0.33; Ta 1.59 -2.74 0.33; Ta -3.17 0.00 0.33; Ta -1.58 2.75 0.33; Ta -1.59 -2.74 0.33; Ta 1.58 2.75 0.33; Ta 0.00 -1.79 2.80; Ta 1.55 0.90 2.80; Ta -1.55 0.90 2.80"}}}, "compared": {"Ta-rich": {"each route's highest saddle over the guest on its lowest site, eV": {"by Ta vacancies": {"r²SCAN": 7.52, "PBEsol": 7.83, "RPBE": 7.24, "optB86b-vdW": 7.5}}}, "C-rich": {"each route's highest saddle over the guest on its lowest site, eV": {"by Ta vacancies": {"r²SCAN": 6.42, "PBEsol": 6.83, "RPBE": 6.24, "optB86b-vdW": 6.51}}}}, "notes_on_the_results": {"doubts": ["In r²SCAN the guest and a vacancy on the Ta sites still attract by 0.22 eV when 5.39 Å apart. If that comes from the cell's size, that site's solution, binding and activation energies are off by up to as much.", "The route by Ta vacancies has doubts, which its own record lists."]}, "run_times": ["r²SCAN relaxation of the perfect supercell, in our DFT code (108 atoms): 64 s on 16 vCPUs (AMD EPYC).", "r²SCAN single points at the full cutoff, on the fine mesh with a search for lower electronic states, and on the coarse mesh, in our DFT code (108 atoms): 641 s on 16 vCPUs (AMD EPYC).", "single points in PBEsol, RPBE, optB86b-vdW, in our DFT code (108 atoms): 114 s on 8 vCPUs (AMD EPYC).", "relaxations of a reference crystal or molecule in each functional, in our DFT code, 8 runs (1 to 8 atoms): 4 to 23 s each on 8 vCPUs (AMD EPYC).", "a search for single sites' forms with the learned potential PET-OMat-S 1.0, which only proposes structures (108 atoms): 43 s on 4 vCPUs (AMD EPYC).", "r²SCAN relaxations of one site, in our DFT code (108 atoms): 124 s on 8 vCPUs (AMD EPYC 9755).", "r²SCAN single points at the full cutoff, on the fine mesh with a search for lower electronic states, and on the coarse mesh, in our DFT code (108 atoms): 31 s on one H100.", "single points in PBEsol, RPBE, optB86b-vdW, in our DFT code (108 atoms): 10 s on one H100."]}